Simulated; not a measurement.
{"formula": "Sc8CoSn2", "space_group": "Immm", "property": "Mössbauer parameters", "of": {"nucleus": "119Sn"}, "method": {"name": "r²SCAN", "program": "dft", "known_error": "In our tests its isomer shifts missed 27 measured ones by 0.12 mm/s on average, and its splittings were typically a quarter off, and too large for tin(II)."}, "notes": ["The parameters are for atoms at rest. Velocities are for the γ ray of 23.87 keV. The splitting has the sign of eQVzz, for the excited level's tabulated quadrupole moment Q of −132 mb (Stone, IAEA, INDC(NDS)-0833, 2021).", "The hyperfine field rests on the calculated magnetic order, leaves out its orbital and dipolar parts, and isn't given as a value. At Sb in Pd₂MnSb it was 15% too large (Phys. Rev. C 13, OSTI 7362589).", "The isomer shift is against CaSnO₃ or SnO₂, from the density at the nucleus by a straight line that is fitted to the measured shifts of 27 sites. How well it ranks similar crystals hasn't been tested.", "Spin–orbit coupling is left out, which can move the gradients at and beside Sn. In our tests it moved some heavy elements' by next to nothing, and Bi's in Bi₂Se₃ by over half.", "The gradients are those of the magnetic state, whose order, uneven filling of the orbitals or slight distortion can give a site a gradient or an asymmetry that the structure's symmetry forbids.", "The remaining notes are on the crystal's structure and ground state.", "r²SCAN puts the magnetic metals Cr, Fe and Co too low in energy beside many of their compounds, so one that has been made can seem unstable, most of all where that element is among its competing phases.", "r²SCAN can give a metal moments that are too large, or that the real one lacks, and can choose the wrong order."], "structure": {"cell": {"a": 5.065, "b": 6.464, "c": 14.774}, "sites": [["Sc", "4g", 0, 0.2428, 0], ["Sc", "4i", 0, 0, 0.1899], ["Sc", "8l", 0, 0.2414, 0.3745], ["Co", "2b", 0, 0.5, 0.5], ["Sn", "4j", 0.5, 0, 0.3148]], "relaxed_in": "r²SCAN", "starting_structure": "a calculated one from the Alexandria database"}, "values": {"sites": {"Sn": {"isomer_shift_mm_per_s": 1.55, "quadrupole_splitting_mm_per_s": 0.4, "Vzz_1e21_V_per_m2": -4.83, "asymmetry": 0.03, "Vzz_axis": "along a", "contact_hyperfine_field_T": null}}}, "ground_state": {"method": "r²SCAN", "program": "dft", "energy_above_hull_meV_per_atom": 64, "magnetic_order": "ferrimagnetic"}, "notes_on_the_results": {"notes": ["At Sn the calculation gives a contact hyperfine field of −24.6 T, counted as positive along the crystal's net spin moment.", "By Löwdin's projections, Sn's valence shell holds 1.41 s and 3.58 p electrons, of which the p orbital along the axis of Vzz holds 1.23 electrons, and the two across it 1.18 each on average. These counts move charge from anions to cations, so they compare only between sites with like neighbours, and to about 0.03 electron. In our tests an imbalance of under 0.2 electron followed the gradient poorly. In a few test crystals an s electron was worth about +3.6 mm/s of shift, and a p electron −0.4."]}, "run_times": {"this_property": ["r²SCAN single point with electric field gradients, 2 runs (11 atoms, spin-polarised): 58 s (432 k-points) and 90 s (960 k-points) on 16 vCPUs (AMD EPYC).", "r²SCAN single point (11 atoms, 480 k-points, spin-polarised): 72 s on 16 vCPUs (AMD EPYC).", "Together these used 59 vCPU-minutes."]}}